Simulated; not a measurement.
{"material": "amorphous Si₀.₈Sm₀.₂O₁.₉ on 4H-SiC", "family": "amorphous insulators on GaN and silicon carbide", "design": {"channel": "4H-SiC", "host": "Si", "guest": "Sm", "share": 0.2, "nitrogen": 0}, "what": "one periodic stack of amorphous Si₀.₈Sm₀.₂O₁.₉ and 4H-SiC(0001), with two interfaces", "formula": "Sm8C120H24O88Si152", "method": "Quenched from the melt with the learned potential PET-MAD, and partly relaxed in r²SCAN (our DFT code) with the channel's inner planes held. The barriers use this stack's line-up, HSE06 edges for the channel, and dielectric-dependent PBE0 edges for the vibrating glass. The channel is two mirrored halves, whose backs are capped with hydrogen and face each other across a gap.", "check_against_measurements": {"summary": "Barriers for holes were compared with 18 photoemission values from three groups, mostly of simple oxides on GaN. A change of insulator within one group's values was 0.63 eV off, against 1.03 eV for predicting no change, but among the metal oxides alone it was hardly better than predicting no change. Barriers for electrons failed the same check (1.6 eV off, no better than no change), and oxynitrides, the interface's own dipole and the other properties are unchecked.", "properties": {"barrier for holes": {"bar": "missed, with an error in a change of 0.63 eV, where 0.5 was allowed and predicting no change gives 1.03", "least_change_taken_as_resolved": "0.65 eV"}}, "failed": {"barrier for electrons": "an error in a change of 1.63 eV, against a bar of 0.50 and 1.60 for predicting no change"}}, "known_limit": "Against 12 measured cases on GaN and SiC, ten of this method's conduction edges were within about 0.8 eV, as often high as low. MgO's was about 3 eV too low, and that of an oxide of Al and Ti 1.5 eV too high. So a change in the barrier for electrons between insulators was no better than predicting none. Where our DFT code holds a lanthanide's 4f shell in the core, it uses pslibrary's PAW files with an added f projector. That projector was set by agreement with VASP, so a repeat in VASP isn't wholly independent.", "caveats": ["The learned potential treated Sm as Y. DFT has Sm with its 4f shell in the core, so the edges leave out any 4f levels.", "By our own rule, a cell is partly crystallised if its cations' strongest Bragg peak is over half a perfect crystal's. Glassy ones have 0.15 to 0.4 of it, and some lie between.", "The hybrid's gaps of these glasses can miss those of real films by about 2 eV either way. Silica's is 9.9 eV against a measured 8.9 (Afanas'ev and Stesmans, 2000), and MgO's barriers on GaN are 2.3 eV for holes and 0.1 for electrons, against a measured 1.2 and 2.8 (Supardan and colleagues, 2019)."], "against_photoemission": "This very pair wasn't compared. In the check's SiO₂ on 4H-SiC, the insulator's conduction edge over the channel's valence edge is 0.13 eV above one group's measured value, and the barrier for holes is 0.88 eV above one group's measured value. This design may miss by another amount.", "quench_ps": 13.8, "partly_crystallised": false, "strongest_bragg_peak_of_the_cations": 0.23, "barriers_ev": {"electrons": 2.733, "holes": 2.322}, "r2scan_gap_at_one_k_point_ev": 2.99, "largest_force_left_ev_angstrom": 0.037, "structure_from_learned_potential": {"lattice_angstrom": [[9.228, 5.328, 0.0], [-9.228, 5.328, 0.0], [0.0, 0.0, 48.964]], "sites_fractional": [["Si", 0.9994, 0.5067, 0.5607], ["Si", 0.1679, 0.8324, 0.5579], ["Si", 0.0002, 0.9916, 0.5613], ["Si", 0.168, 0.3358, 0.5605], ["Si", 0.3346, 0.6706, 0.5607], ["Si", 0.33, 0.1719, 0.5615], ["Si", 0.4998, 0.5059, 0.559], ["Si", 0.6656, 0.8345, 0.5585], ["Si", 0.5013, 0.0015, 0.5589], ["Si", 0.6637, 0.33, 0.5591], ["Si", 0.8232, 0.663, 0.5583], ["Si", 0.8331, 0.1683, 0.5589], ["C", 0.1675, 0.6672, 0.5465], ["C", 0.3343, 0.0051, 0.5479], ["C", 0.1624, 0.1645, 0.5479], ["C", 0.3319, 0.5017, 0.5471], ["C", 0.5003, 0.8361, 0.5465], ["C", 0.4978, 0.3353, 0.5479], ["C", 0.6633, 0.6687, 0.5447], ["C", 0.8371, 0.001, 0.5481], ["C", 0.6662, 0.1662, 0.5454], ["C", 0.8296, 0.4988, 0.5471], ["C", 0.9972, 0.8282, 0.5467], ["C", 0.0011, 0.3375, 0.5484], ["Si", 0.1667, 0.6663, 0.5082], ["Si", 0.3339, 0.0016, 0.5085], ["Si", 0.1656, 0.1659, 0.5088], ["Si", 0.333, 0.5005, 0.5085], ["Si", 0.4999, 0.8337, 0.5081], ["Si", 0.4992, 0.3334, 0.5086], ["Si", 0.6657, 0.6668, 0.5073], ["Si", 0.8345, 0.0002, 0.5086], ["Si", 0.6664, 0.1663, 0.5076], ["Si", 0.8328, 0.4997, 0.5083], ["Si", 0.9992, 0.8324, 0.5081], ["Si", 0.0006, 0.3345, 0.5088], ["C", 0.1667, 0.5, 0.4955], ["C", 0.3333, 0.8333, 0.4955], ["C", 0.1667, 1.0, 0.4955], ["C", 0.3333, 0.3333, 0.4955], ["C", 0.5, 0.6667, 0.4955], ["C", 0.5, 0.1667, 0.4955], ["C", 0.6667, 0.5, 0.4955], ["C", 0.8333, 0.8333, 0.4955], ["C", 0.6667, 1.0, 0.4955], ["C", 0.8333, 0.3333, 0.4955], ["C", 0.0, 0.6667, 0.4955], ["C", 0.0, 0.1667, 0.4955], ["Si", 0.1667, 0.5, 0.4568], ["Si", 0.3333, 0.8333, 0.4568], ["Si", 0.1667, 1.0, 0.4568], ["Si", 0.3333, 0.3333, 0.4568], ["Si", 0.5, 0.6667, 0.4568], ["Si", 0.5, 0.1667, 0.4568], ["Si", 0.6667, 0.5, 0.4568], ["Si", 0.8333, 0.8333, 0.4568], ["Si", 0.6667, 1.0, 0.4568], ["Si", 0.8333, 0.3333, 0.4568], ["Si", 0.0, 0.6667, 0.4568], ["Si", 0.0, 0.1667, 0.4568], ["C", 0.1667, 0.6667, 0.444], ["C", 0.3333, 0.0, 0.444], ["C", 0.1667, 0.1667, 0.444], ["C", 0.3333, 0.5, 0.444], ["C", 0.5, 0.8333, 0.444], ["C", 0.5, 0.3333, 0.444], ["C", 0.6667, 0.6667, 0.444], ["C", 0.8333, 0.0, 0.444], ["C", 0.6667, 0.1667, 0.444], ["C", 0.8333, 0.5, 0.444], ["C", 0.0, 0.8333, 0.444], ["C", 0.0, 0.3333, 0.444], ["Si", 0.1667, 0.6667, 0.4054], ["Si", 0.3333, 0.0, 0.4054], ["Si", 0.1667, 0.1667, 0.4054], ["Si", 0.3333, 0.5, 0.4054], ["Si", 0.5, 0.8333, 0.4054], ["Si", 0.5, 0.3333, 0.4054], ["Si", 0.6667, 0.6667, 0.4054], ["Si", 0.8333, 0.0, 0.4054], ["Si", 0.6667, 0.1667, 0.4054], ["Si", 0.8333, 0.5, 0.4054], ["Si", 0.0, 0.8333, 0.4054], ["Si", 0.0, 0.3333, 0.4054], ["C", 1.0, 0.5, 0.3927], ["C", 0.1667, 0.8333, 0.3927], ["C", 0.0, 0.0, 0.3927], ["C", 0.1667, 0.3333, 0.3927], ["C", 0.3333, 0.6667, 0.3927], ["C", 0.3333, 0.1667, 0.3927], ["C", 0.5, 0.5, 0.3927], ["C", 0.6667, 0.8333, 0.3927], ["C", 0.5, 1.0, 0.3927], ["C", 0.6667, 0.3333, 0.3927], ["C", 0.8333, 0.6667, 0.3927], ["C", 0.8333, 0.1667, 0.3927], ["Si", 1.0, 0.5, 0.354], ["Si", 0.1667, 0.8333, 0.354], ["Si", 0.0, 0.0, 0.354], ["Si", 0.1667, 0.3333, 0.354], ["Si", 0.3333, 0.6667, 0.354], ["Si", 0.3333, 0.1667, 0.354], ["Si", 0.5, 0.5, 0.354], ["Si", 0.6667, 0.8333, 0.354], ["Si", 0.5, 1.0, 0.354], ["Si", 0.6667, 0.3333, 0.354], ["Si", 0.8333, 0.6667, 0.354], ["Si", 0.8333, 0.1667, 0.354], ["C", 0.1667, 0.6667, 0.3411], ["C", 0.3333, 0.0, 0.3411], ["C", 0.1667, 0.1667, 0.3411], ["C", 0.3333, 0.5, 0.3411], ["C", 0.5, 0.8333, 0.3411], ["C", 0.5, 0.3333, 0.3411], ["C", 0.6667, 0.6667, 0.3411], ["C", 0.8333, 0.0, 0.3411], ["C", 0.6667, 0.1667, 0.3411], ["C", 0.8333, 0.5, 0.3411], ["C", 0.0, 0.8333, 0.3411], ["C", 0.0, 0.3333, 0.3411], ["H", 0.1667, 0.6667, 0.3193], ["H", 0.3333, 0.0, 0.3193], ["H", 0.1667, 0.1667, 0.3193], ["H", 0.3333, 0.5, 0.3193], ["H", 0.5, 0.8333, 0.3193], ["H", 0.5, 0.3333, 0.3193], ["H", 0.6667, 0.6667, 0.3193], ["H", 0.8333, 0.0, 0.3193], ["H", 0.6667, 0.1667, 0.3193], ["H", 0.8333, 0.5, 0.3193], ["H", 0.0, 0.8333, 0.3193], ["H", 0.0, 0.3333, 0.3193], ["Si", 0.997, 0.5023, 0.0001], ["Si", 0.1648, 0.8376, 0.0004], ["Si", 0.0005, 0.0048, 0.0036], ["Si", 0.1694, 0.3399, 0.9985], ["Si", 0.3379, 0.675, 0.9969], ["Si", 0.3269, 0.168, 0.9991], ["Si", 0.498, 0.5051, 0.9979], ["Si", 0.6767, 0.8444, 0.9996], ["Si", 0.5042, 0.011, 0.0], ["Si", 0.6649, 0.3372, 0.0024], ["Si", 0.8324, 0.6681, 0.0008], ["Si", 0.8348, 0.1731, 0.0024], ["C", 0.1681, 0.6706, 0.0108], ["C", 0.3336, 0.0042, 0.0122], ["C", 0.1677, 0.1726, 0.0136], ["C", 0.3344, 0.5084, 0.0118], ["C", 0.5044, 0.8409, 0.0108], ["C", 0.4949, 0.3347, 0.0118], ["C", 0.667, 0.672, 0.0117], ["C", 0.8355, 0.0066, 0.0146], ["C", 0.6675, 0.172, 0.0141], ["C", 0.833, 0.5034, 0.0145], ["C", 0.9986, 0.8345, 0.0139], ["C", 0.0024, 0.3394, 0.0126], ["Si", 0.1673, 0.667, 0.0507], ["Si", 0.3335, 0.0011, 0.0513], ["Si", 0.1677, 0.1686, 0.0517], ["Si", 0.3336, 0.502, 0.0505], ["Si", 0.5005, 0.8339, 0.0506], ["Si", 0.498, 0.3333, 0.051], ["Si", 0.6663, 0.6674, 0.0509], ["Si", 0.8334, 0.0007, 0.0524], ["Si", 0.6665, 0.1673, 0.0522], ["Si", 0.8335, 0.5006, 0.0522], ["Si", 0.9996, 0.8328, 0.0521], ["Si", 0.001, 0.3348, 0.0514], ["C", 0.1667, 0.5, 0.0642], ["C", 0.3333, 0.8333, 0.0642], ["C", 0.1667, 1.0, 0.0642], ["C", 0.3333, 0.3333, 0.0642], ["C", 0.5, 0.6667, 0.0642], ["C", 0.5, 0.1667, 0.0642], ["C", 0.6667, 0.5, 0.0642], ["C", 0.8333, 0.8333, 0.0642], ["C", 0.6667, 1.0, 0.0642], ["C", 0.8333, 0.3333, 0.0642], ["C", 0.0, 0.6667, 0.0642], ["C", 0.0, 0.1667, 0.0642], ["Si", 0.1667, 0.5, 0.1028], ["Si", 0.3333, 0.8333, 0.1028], ["Si", 0.1667, 1.0, 0.1028], ["Si", 0.3333, 0.3333, 0.1028], ["Si", 0.5, 0.6667, 0.1028], ["Si", 0.5, 0.1667, 0.1028], ["Si", 0.6667, 0.5, 0.1028], ["Si", 0.8333, 0.8333, 0.1028], ["Si", 0.6667, 1.0, 0.1028], ["Si", 0.8333, 0.3333, 0.1028], ["Si", 0.0, 0.6667, 0.1028], ["Si", 0.0, 0.1667, 0.1028], ["C", 0.1667, 0.6667, 0.1157], ["C", 0.3333, 0.0, 0.1157], ["C", 0.1667, 0.1667, 0.1157], ["C", 0.3333, 0.5, 0.1157], ["C", 0.5, 0.8333, 0.1157], ["C", 0.5, 0.3333, 0.1157], ["C", 0.6667, 0.6667, 0.1157], ["C", 0.8333, 0.0, 0.1157], ["C", 0.6667, 0.1667, 0.1157], ["C", 0.8333, 0.5, 0.1157], ["C", 0.0, 0.8333, 0.1157], ["C", 0.0, 0.3333, 0.1157], ["Si", 0.1667, 0.6667, 0.1543], ["Si", 0.3333, 0.0, 0.1543], ["Si", 0.1667, 0.1667, 0.1543], ["Si", 0.3333, 0.5, 0.1543], ["Si", 0.5, 0.8333, 0.1543], ["Si", 0.5, 0.3333, 0.1543], ["Si", 0.6667, 0.6667, 0.1543], ["Si", 0.8333, 0.0, 0.1543], ["Si", 0.6667, 0.1667, 0.1543], ["Si", 0.8333, 0.5, 0.1543], ["Si", 0.0, 0.8333, 0.1543], ["Si", 0.0, 0.3333, 0.1543], ["C", 1.0, 0.5, 0.167], ["C", 0.1667, 0.8333, 0.167], ["C", 0.0, 0.0, 0.167], ["C", 0.1667, 0.3333, 0.167], ["C", 0.3333, 0.6667, 0.167], ["C", 0.3333, 0.1667, 0.167], ["C", 0.5, 0.5, 0.167], ["C", 0.6667, 0.8333, 0.167], ["C", 0.5, 1.0, 0.167], ["C", 0.6667, 0.3333, 0.167], ["C", 0.8333, 0.6667, 0.167], ["C", 0.8333, 0.1667, 0.167], ["Si", 1.0, 0.5, 0.2057], ["Si", 0.1667, 0.8333, 0.2057], ["Si", 0.0, 0.0, 0.2057], ["Si", 0.1667, 0.3333, 0.2057], ["Si", 0.3333, 0.6667, 0.2057], ["Si", 0.3333, 0.1667, 0.2057], ["Si", 0.5, 0.5, 0.2057], ["Si", 0.6667, 0.8333, 0.2057], ["Si", 0.5, 1.0, 0.2057], ["Si", 0.6667, 0.3333, 0.2057], ["Si", 0.8333, 0.6667, 0.2057], ["Si", 0.8333, 0.1667, 0.2057], ["C", 0.1667, 0.6667, 0.2186], ["C", 0.3333, 0.0, 0.2186], ["C", 0.1667, 0.1667, 0.2186], ["C", 0.3333, 0.5, 0.2186], ["C", 0.5, 0.8333, 0.2186], ["C", 0.5, 0.3333, 0.2186], ["C", 0.6667, 0.6667, 0.2186], ["C", 0.8333, 0.0, 0.2186], ["C", 0.6667, 0.1667, 0.2186], ["C", 0.8333, 0.5, 0.2186], ["C", 0.0, 0.8333, 0.2186], ["C", 0.0, 0.3333, 0.2186], ["H", 0.1667, 0.6667, 0.2404], ["H", 0.3333, 0.0, 0.2404], ["H", 0.1667, 0.1667, 0.2404], ["H", 0.3333, 0.5, 0.2404], ["H", 0.5, 0.8333, 0.2404], ["H", 0.5, 0.3333, 0.2404], ["H", 0.6667, 0.6667, 0.2404], ["H", 0.8333, 0.0, 0.2404], ["H", 0.6667, 0.1667, 0.2404], ["H", 0.8333, 0.5, 0.2404], ["H", 0.0, 0.8333, 0.2404], ["H", 0.0, 0.3333, 0.2404], ["O", 0.1411, 0.6168, 0.6392], ["O", 0.1703, 0.5846, 0.7566], ["O", 0.5207, 0.044, 0.967], ["O", 0.2675, 0.7088, 0.7002], ["O", 0.4851, 0.7258, 0.9151], ["O", 0.3894, 0.9028, 0.9242], ["Si", 0.2476, 0.635, 0.7865], ["O", 0.6638, 0.9947, 0.9282], ["O", 0.8254, 0.058, 0.8334], ["Si", 0.5074, 0.9396, 0.7742], ["Si", 0.6839, 0.3239, 0.8453], ["O", 0.8369, 0.4294, 0.635], ["Si", 0.9501, 0.9685, 0.7581], ["O", 0.9627, 0.0401, 0.6813], ["O", 0.9481, 0.5678, 0.6787], ["O", 0.998, 0.5288, 0.5932], ["Si", 0.6576, 0.6743, 0.6048], ["O", 0.0871, 0.9623, 0.924], ["O", 0.1753, 0.8403, 0.5916], ["O", 0.004, 0.9995, 0.9701], ["Si", 0.1807, 0.7852, 0.7123], ["O", 0.9502, 0.7497, 0.8912], ["O", 0.0182, 0.6685, 0.7272], ["Si", 0.6116, 0.3373, 0.7016], ["O", 0.3936, 0.985, 0.668], ["O", 0.5071, 0.0922, 0.7775], ["O", 0.3491, 0.8104, 0.7849], ["O", 0.8102, 0.1655, 0.5921], ["O", 0.1762, 0.3393, 0.966], ["Si", 0.8831, 0.6205, 0.7016], ["O", 0.1555, 0.8576, 0.967], ["O", 0.6228, 0.9429, 0.7967], ["O", 0.7954, 0.4653, 0.924], ["O", 0.3149, 0.186, 0.5952], ["O", 0.8237, 0.408, 0.8238], ["Si", 0.114, 0.1627, 0.6688], ["O", 0.1281, 0.8502, 0.6875], ["O", 0.1076, 0.5861, 0.806], ["O", 0.4921, 0.5022, 0.9655], ["O", 0.6545, 0.2998, 0.5921], ["O", 0.8736, 0.4472, 0.7641], ["Si", 0.3456, 0.7329, 0.9302], ["O", 0.1132, 0.1663, 0.6355], ["Si", 0.7931, 0.2923, 0.6556], ["Si", 0.2493, 0.2661, 0.6151], ["O", 0.1846, 0.3378, 0.594], ["O", 0.5335, 0.2258, 0.7258], ["O", 0.7163, 0.3926, 0.8767], ["Si", 0.5792, 0.7325, 0.6617], ["O", 0.9357, 0.1087, 0.9279], ["Sm", 0.4623, 0.4595, 0.8048], ["O", 0.9045, 0.8055, 0.7694], ["Si", 0.0081, 0.5055, 0.7442], ["O", 0.7603, 0.8052, 0.813], ["Si", 0.7751, 0.9616, 0.8057], ["Si", 0.9853, 0.5705, 0.6253], ["O", 0.1932, 0.9555, 0.6359], ["Si", 0.1367, 0.9903, 0.9549], ["Sm", 0.1039, 0.4867, 0.6808], ["Si", 0.6417, 0.8582, 0.9053], ["O", 0.6829, 0.8447, 0.6864], ["O", 0.1174, 0.0613, 0.752], ["Si", 0.8086, 0.0345, 0.9497], ["O", 0.5105, 0.3836, 0.9113], ["Si", 0.8232, 0.7138, 0.7965], ["O", 0.2897, 0.1406, 0.9644], ["Sm", 0.3399, 0.1164, 0.752], ["O", 0.7896, 0.6587, 0.5911], ["Si", 0.535, 0.0432, 0.9345], ["Sm", 0.0015, 0.5848, 0.8955], ["Sm", 0.6593, 0.3355, 0.7807], ["Sm", 0.3339, 0.3882, 0.9332], ["Si", 0.2426, 0.9798, 0.6682], ["O", 0.8263, 0.1636, 0.9691], ["O", 0.8539, 0.9475, 0.7304], ["O", 0.6916, 0.2782, 0.6816], ["O", 0.3491, 0.6977, 0.9631], ["O", 0.0008, 0.4099, 0.7192], ["O", 0.5147, 0.5312, 0.5925], ["O", 0.8955, 0.0387, 0.7819], ["O", 0.4948, 0.3617, 0.6839], ["O", 0.6837, 0.5594, 0.7896], ["O", 0.9324, 0.6894, 0.816], ["O", 0.9674, 0.4976, 0.9666], ["Si", 0.758, 0.0901, 0.86], ["O", 0.8311, 0.6443, 0.9672], ["O", 0.6621, 0.1624, 0.851], ["O", 0.5903, 0.1881, 0.9173], ["O", 0.6621, 0.6948, 0.6377], ["O", 0.5185, 0.016, 0.5934], ["O", 0.3437, 0.6913, 0.5929], ["O", 0.2361, 0.1205, 0.6777], ["O", 0.731, 0.4954, 0.714], ["O", 0.1627, 0.3054, 0.9017], ["O", 0.6666, 0.8199, 0.5919], ["O", 0.197, 0.6254, 0.9166], ["Sm", 0.4885, 0.9168, 0.7027], ["O", 0.8606, 0.7575, 0.6964], ["Si", 0.9786, 0.5705, 0.8247], ["O", 0.3005, 0.9203, 0.7289], ["Si", 0.8466, 0.9, 0.6992], ["O", 0.3371, 0.5583, 0.7958], ["O", 0.9345, 0.2853, 0.6629], ["O", 0.6781, 0.3509, 0.969], ["O", 0.7183, 0.8805, 0.9666], ["O", 0.9669, 0.7157, 0.6266], ["Si", 0.0063, 0.1725, 0.8973], ["Si", 0.0713, 0.8696, 0.6125], ["Si", 0.6679, 0.1644, 0.6047], ["O", 0.458, 0.5788, 0.675], ["O", 0.9925, 0.0278, 0.8821], ["O", 0.558, 0.3302, 0.829], ["O", 0.5493, 0.9176, 0.7437], ["O", 0.4403, 0.3156, 0.7753], ["O", 0.7777, 0.8354, 0.9116], ["O", 0.0335, 0.5833, 0.8552], ["Si", 0.8182, 0.4929, 0.9567], ["O", 0.0092, 0.9587, 0.595], ["O", 0.2161, 0.3362, 0.6791], ["Sm", 0.3432, 0.8208, 0.6261], ["O", 0.3764, 0.3721, 0.6364], ["Si", 0.9504, 0.8886, 0.9015], ["Si", 0.6384, 0.3538, 0.9069], ["Si", 0.3917, 0.4078, 0.669], ["O", 0.6722, 0.1543, 0.6369], ["O", 0.4955, 0.8137, 0.6529], ["O", 0.6525, 0.9357, 0.8765], ["O", 0.8879, 0.2011, 0.8807]]}, "structure_after_r2scan": {"lattice_angstrom": [[9.228, 5.328, 0.0], [-9.228, 5.328, 0.0], [0.0, 0.0, 48.964]], "sites_fractional": [["Si", 0.9991, 0.5026, 0.5604], ["Si", 0.1671, 0.8286, 0.5578], ["Si", 0.0001, 0.9876, 0.5615], ["Si", 0.1686, 0.3311, 0.5611], ["Si", 0.3336, 0.6659, 0.5603], ["Si", 0.3296, 0.1666, 0.5612], ["Si", 0.4993, 0.5014, 0.559], ["Si", 0.6646, 0.8302, 0.5589], ["Si", 0.501, 0.9983, 0.5583], ["Si", 0.6636, 0.3272, 0.559], ["Si", 0.8235, 0.6599, 0.5581], ["Si", 0.8331, 0.165, 0.5589], ["C", 0.1667, 0.6638, 0.5463], ["C", 0.3336, 0.0011, 0.5476], ["C", 0.1621, 0.1608, 0.548], ["C", 0.3313, 0.4973, 0.5472], ["C", 0.5001, 0.8327, 0.5464], ["C", 0.4975, 0.3314, 0.5478], ["C", 0.663, 0.6654, 0.5447], ["C", 0.8362, 0.9973, 0.5484], ["C", 0.6664, 0.1637, 0.5452], ["C", 0.8295, 0.4958, 0.5469], ["C", 0.9971, 0.8254, 0.5465], ["C", 0.0018, 0.334, 0.5485], ["Si", 0.1666, 0.6657, 0.5082], ["Si", 0.3337, 0.0009, 0.5084], ["Si", 0.1654, 0.1653, 0.5089], ["Si", 0.3327, 0.4995, 0.5086], ["Si", 0.5001, 0.8331, 0.5082], ["Si", 0.4992, 0.3329, 0.5086], ["Si", 0.6656, 0.6663, 0.5074], ["Si", 0.8344, 0.9995, 0.5088], ["Si", 0.6666, 0.1661, 0.5076], ["Si", 0.8326, 0.4992, 0.5083], ["Si", 0.9991, 0.8319, 0.5081], ["Si", 0.001, 0.3339, 0.509], ["C", 0.1667, 0.5, 0.4955], ["C", 0.3333, 0.8333, 0.4955], ["C", 0.1667, 1.0, 0.4955], ["C", 0.3333, 0.3333, 0.4955], ["C", 0.5, 0.6667, 0.4955], ["C", 0.5, 0.1667, 0.4955], ["C", 0.6667, 0.5, 0.4955], ["C", 0.8333, 0.8333, 0.4955], ["C", 0.6667, 1.0, 0.4955], ["C", 0.8333, 0.3333, 0.4955], ["C", 0.0, 0.6667, 0.4955], ["C", 0.0, 0.1667, 0.4955], ["Si", 0.1667, 0.5, 0.4568], ["Si", 0.3333, 0.8333, 0.4568], ["Si", 0.1667, 1.0, 0.4568], ["Si", 0.3333, 0.3333, 0.4568], ["Si", 0.5, 0.6667, 0.4568], ["Si", 0.5, 0.1667, 0.4568], ["Si", 0.6667, 0.5, 0.4568], ["Si", 0.8333, 0.8333, 0.4568], ["Si", 0.6667, 1.0, 0.4568], ["Si", 0.8333, 0.3333, 0.4568], ["Si", 0.0, 0.6667, 0.4568], ["Si", 0.0, 0.1667, 0.4568], ["C", 0.1667, 0.6667, 0.444], ["C", 0.3333, 0.0, 0.444], ["C", 0.1667, 0.1667, 0.444], ["C", 0.3333, 0.5, 0.444], ["C", 0.5, 0.8333, 0.444], ["C", 0.5, 0.3333, 0.444], ["C", 0.6667, 0.6667, 0.444], ["C", 0.8333, 0.0, 0.444], ["C", 0.6667, 0.1667, 0.444], ["C", 0.8333, 0.5, 0.444], ["C", 0.0, 0.8333, 0.444], ["C", 0.0, 0.3333, 0.444], ["Si", 0.1667, 0.6667, 0.4054], ["Si", 0.3333, 0.0, 0.4054], ["Si", 0.1667, 0.1667, 0.4054], ["Si", 0.3333, 0.5, 0.4054], ["Si", 0.5, 0.8333, 0.4054], ["Si", 0.5, 0.3333, 0.4054], ["Si", 0.6667, 0.6667, 0.4054], ["Si", 0.8333, 0.0, 0.4054], ["Si", 0.6667, 0.1667, 0.4054], ["Si", 0.8333, 0.5, 0.4054], ["Si", 0.0, 0.8333, 0.4054], ["Si", 0.0, 0.3333, 0.4054], ["C", 1.0, 0.5, 0.3927], ["C", 0.1667, 0.8333, 0.3927], ["C", 0.0, 0.0, 0.3927], ["C", 0.1667, 0.3333, 0.3927], ["C", 0.3333, 0.6667, 0.3927], ["C", 0.3333, 0.1667, 0.3927], ["C", 0.5, 0.5, 0.3927], ["C", 0.6667, 0.8333, 0.3927], ["C", 0.5, 1.0, 0.3927], ["C", 0.6667, 0.3333, 0.3927], ["C", 0.8333, 0.6667, 0.3927], ["C", 0.8333, 0.1667, 0.3927], ["Si", 1.0, 0.5, 0.354], ["Si", 0.1667, 0.8333, 0.354], ["Si", 0.0, 0.0, 0.354], ["Si", 0.1667, 0.3333, 0.354], ["Si", 0.3333, 0.6667, 0.354], ["Si", 0.3333, 0.1667, 0.354], ["Si", 0.5, 0.5, 0.354], ["Si", 0.6667, 0.8333, 0.354], ["Si", 0.5, 1.0, 0.354], ["Si", 0.6667, 0.3333, 0.354], ["Si", 0.8333, 0.6667, 0.354], ["Si", 0.8333, 0.1667, 0.354], ["C", 0.1667, 0.6667, 0.3411], ["C", 0.3333, 0.0, 0.3411], ["C", 0.1667, 0.1667, 0.3411], ["C", 0.3333, 0.5, 0.3411], ["C", 0.5, 0.8333, 0.3411], ["C", 0.5, 0.3333, 0.3411], ["C", 0.6667, 0.6667, 0.3411], ["C", 0.8333, 0.0, 0.3411], ["C", 0.6667, 0.1667, 0.3411], ["C", 0.8333, 0.5, 0.3411], ["C", 0.0, 0.8333, 0.3411], ["C", 0.0, 0.3333, 0.3411], ["H", 0.1667, 0.6667, 0.3193], ["H", 0.3333, 0.0, 0.3193], ["H", 0.1667, 0.1667, 0.3193], ["H", 0.3333, 0.5, 0.3193], ["H", 0.5, 0.8333, 0.3193], ["H", 0.5, 0.3333, 0.3193], ["H", 0.6667, 0.6667, 0.3193], ["H", 0.8333, 0.0, 0.3193], ["H", 0.6667, 0.1667, 0.3193], ["H", 0.8333, 0.5, 0.3193], ["H", 0.0, 0.8333, 0.3193], ["H", 0.0, 0.3333, 0.3193], ["Si", 0.9967, 0.4998, 0.9998], ["Si", 0.165, 0.8349, 0.0005], ["Si", 0.0007, 0.0026, 0.0034], ["Si", 0.1699, 0.3375, 0.998], ["Si", 0.3386, 0.672, 0.9979], ["Si", 0.3272, 0.1645, 0.9992], ["Si", 0.4987, 0.502, 0.9979], ["Si", 0.6764, 0.8408, 0.9998], ["Si", 0.5038, 0.0066, 0.0002], ["Si", 0.664, 0.3337, 0.0026], ["Si", 0.832, 0.6659, 0.0009], ["Si", 0.835, 0.1702, 0.0021], ["C", 0.1679, 0.6679, 0.0108], ["C", 0.3342, 0.0012, 0.0124], ["C", 0.1676, 0.1704, 0.0134], ["C", 0.3347, 0.5053, 0.0119], ["C", 0.5047, 0.8382, 0.0112], ["C", 0.4951, 0.332, 0.012], ["C", 0.667, 0.6694, 0.012], ["C", 0.8358, 0.0044, 0.0145], ["C", 0.6676, 0.169, 0.0139], ["C", 0.833, 0.501, 0.0144], ["C", 0.9986, 0.8325, 0.0138], ["C", 0.0023, 0.3371, 0.0123], ["Si", 0.167, 0.6663, 0.0507], ["Si", 0.3336, 0.0005, 0.0512], ["Si", 0.1676, 0.1683, 0.0515], ["Si", 0.3335, 0.5011, 0.0505], ["Si", 0.5008, 0.8336, 0.0508], ["Si", 0.4978, 0.3326, 0.051], ["Si", 0.6662, 0.667, 0.0509], ["Si", 0.8336, 0.0005, 0.0523], ["Si", 0.6666, 0.1668, 0.052], ["Si", 0.8335, 0.5002, 0.0521], ["Si", 0.9994, 0.8325, 0.052], ["Si", 0.001, 0.3344, 0.0511], ["C", 0.1667, 0.5, 0.0642], ["C", 0.3333, 0.8333, 0.0642], ["C", 0.1667, 1.0, 0.0642], ["C", 0.3333, 0.3333, 0.0642], ["C", 0.5, 0.6667, 0.0642], ["C", 0.5, 0.1667, 0.0642], ["C", 0.6667, 0.5, 0.0642], ["C", 0.8333, 0.8333, 0.0642], ["C", 0.6667, 1.0, 0.0642], ["C", 0.8333, 0.3333, 0.0642], ["C", 0.0, 0.6667, 0.0642], ["C", 0.0, 0.1667, 0.0642], ["Si", 0.1667, 0.5, 0.1028], ["Si", 0.3333, 0.8333, 0.1028], ["Si", 0.1667, 1.0, 0.1028], ["Si", 0.3333, 0.3333, 0.1028], ["Si", 0.5, 0.6667, 0.1028], ["Si", 0.5, 0.1667, 0.1028], ["Si", 0.6667, 0.5, 0.1028], ["Si", 0.8333, 0.8333, 0.1028], ["Si", 0.6667, 1.0, 0.1028], ["Si", 0.8333, 0.3333, 0.1028], ["Si", 0.0, 0.6667, 0.1028], ["Si", 0.0, 0.1667, 0.1028], ["C", 0.1667, 0.6667, 0.1157], ["C", 0.3333, 0.0, 0.1157], ["C", 0.1667, 0.1667, 0.1157], ["C", 0.3333, 0.5, 0.1157], ["C", 0.5, 0.8333, 0.1157], ["C", 0.5, 0.3333, 0.1157], ["C", 0.6667, 0.6667, 0.1157], ["C", 0.8333, 0.0, 0.1157], ["C", 0.6667, 0.1667, 0.1157], ["C", 0.8333, 0.5, 0.1157], ["C", 0.0, 0.8333, 0.1157], ["C", 0.0, 0.3333, 0.1157], ["Si", 0.1667, 0.6667, 0.1543], ["Si", 0.3333, 0.0, 0.1543], ["Si", 0.1667, 0.1667, 0.1543], ["Si", 0.3333, 0.5, 0.1543], ["Si", 0.5, 0.8333, 0.1543], ["Si", 0.5, 0.3333, 0.1543], ["Si", 0.6667, 0.6667, 0.1543], ["Si", 0.8333, 0.0, 0.1543], ["Si", 0.6667, 0.1667, 0.1543], ["Si", 0.8333, 0.5, 0.1543], ["Si", 0.0, 0.8333, 0.1543], ["Si", 0.0, 0.3333, 0.1543], ["C", 1.0, 0.5, 0.167], ["C", 0.1667, 0.8333, 0.167], ["C", 0.0, 0.0, 0.167], ["C", 0.1667, 0.3333, 0.167], ["C", 0.3333, 0.6667, 0.167], ["C", 0.3333, 0.1667, 0.167], ["C", 0.5, 0.5, 0.167], ["C", 0.6667, 0.8333, 0.167], ["C", 0.5, 1.0, 0.167], ["C", 0.6667, 0.3333, 0.167], ["C", 0.8333, 0.6667, 0.167], ["C", 0.8333, 0.1667, 0.167], ["Si", 1.0, 0.5, 0.2057], ["Si", 0.1667, 0.8333, 0.2057], ["Si", 0.0, 0.0, 0.2057], ["Si", 0.1667, 0.3333, 0.2057], ["Si", 0.3333, 0.6667, 0.2057], ["Si", 0.3333, 0.1667, 0.2057], ["Si", 0.5, 0.5, 0.2057], ["Si", 0.6667, 0.8333, 0.2057], ["Si", 0.5, 1.0, 0.2057], ["Si", 0.6667, 0.3333, 0.2057], ["Si", 0.8333, 0.6667, 0.2057], ["Si", 0.8333, 0.1667, 0.2057], ["C", 0.1667, 0.6667, 0.2186], ["C", 0.3333, 0.0, 0.2186], ["C", 0.1667, 0.1667, 0.2186], ["C", 0.3333, 0.5, 0.2186], ["C", 0.5, 0.8333, 0.2186], ["C", 0.5, 0.3333, 0.2186], ["C", 0.6667, 0.6667, 0.2186], ["C", 0.8333, 0.0, 0.2186], ["C", 0.6667, 0.1667, 0.2186], ["C", 0.8333, 0.5, 0.2186], ["C", 0.0, 0.8333, 0.2186], ["C", 0.0, 0.3333, 0.2186], ["H", 0.1667, 0.6667, 0.2404], ["H", 0.3333, 0.0, 0.2404], ["H", 0.1667, 0.1667, 0.2404], ["H", 0.3333, 0.5, 0.2404], ["H", 0.5, 0.8333, 0.2404], ["H", 0.5, 0.3333, 0.2404], ["H", 0.6667, 0.6667, 0.2404], ["H", 0.8333, 0.0, 0.2404], ["H", 0.6667, 0.1667, 0.2404], ["H", 0.8333, 0.5, 0.2404], ["H", 0.0, 0.8333, 0.2404], ["H", 0.0, 0.3333, 0.2404], ["O", 0.1406, 0.6079, 0.6386], ["O", 0.1821, 0.565, 0.7568], ["O", 0.5192, 0.032, 0.9668], ["O", 0.2755, 0.6946, 0.7004], ["O", 0.4948, 0.7129, 0.9171], ["O", 0.3929, 0.8885, 0.9236], ["Si", 0.2498, 0.6109, 0.7873], ["O", 0.6675, 0.9863, 0.928], ["O", 0.8234, 0.0317, 0.834], ["Si", 0.5019, 0.9091, 0.7774], ["Si", 0.689, 0.3042, 0.8467], ["O", 0.84, 0.4147, 0.6349], ["Si", 0.951, 0.9542, 0.7589], ["O", 0.9596, 0.0096, 0.6812], ["O", 0.9411, 0.5362, 0.6796], ["O", 0.9961, 0.5214, 0.5929], ["Si", 0.6565, 0.6658, 0.6049], ["O", 0.0923, 0.956, 0.9241], ["O", 0.1731, 0.833, 0.5914], ["O", 0.0037, 0.9961, 0.9697], ["Si", 0.1815, 0.7608, 0.7128], ["O", 0.9589, 0.7342, 0.8927], ["O", 0.0203, 0.6364, 0.7275], ["Si", 0.609, 0.3055, 0.7017], ["O", 0.3917, 0.9706, 0.6684], ["O", 0.5089, 0.065, 0.7803], ["O", 0.3394, 0.787, 0.7875], ["O", 0.8101, 0.1628, 0.5919], ["O", 0.1773, 0.339, 0.9655], ["Si", 0.8797, 0.5867, 0.7035], ["O", 0.1538, 0.8517, 0.9672], ["O", 0.6099, 0.8981, 0.8], ["O", 0.7881, 0.4575, 0.9245], ["O", 0.314, 0.1729, 0.595], ["O", 0.8332, 0.3897, 0.8264], ["Si", 0.1115, 0.1382, 0.6694], ["O", 0.126, 0.8231, 0.6878], ["O", 0.1071, 0.5469, 0.8066], ["O", 0.4958, 0.4999, 0.9656], ["O", 0.6544, 0.2965, 0.592], ["O", 0.8887, 0.414, 0.7637], ["Si", 0.3553, 0.7236, 0.9314], ["O", 0.1148, 0.1482, 0.6361], ["Si", 0.7965, 0.2763, 0.6552], ["Si", 0.2486, 0.2502, 0.6153], ["O", 0.1859, 0.3262, 0.5946], ["O", 0.5257, 0.1765, 0.7231], ["O", 0.7193, 0.3729, 0.8778], ["Si", 0.5775, 0.7117, 0.6627], ["O", 0.9364, 0.0973, 0.9272], ["Sm", 0.484, 0.4536, 0.8057], ["O", 0.9269, 0.799, 0.771], ["Si", 0.0222, 0.4777, 0.7438], ["O", 0.7697, 0.7799, 0.8139], ["Si", 0.7698, 0.9303, 0.8068], ["Si", 0.9845, 0.56, 0.6249], ["O", 0.1889, 0.9391, 0.6366], ["Si", 0.1388, 0.9868, 0.9551], ["Sm", 0.1192, 0.4721, 0.679], ["Si", 0.6491, 0.8463, 0.9065], ["O", 0.6845, 0.8158, 0.6874], ["O", 0.1166, 0.0617, 0.7534], ["Si", 0.8144, 0.0279, 0.9501], ["O", 0.508, 0.3772, 0.9098], ["Si", 0.8432, 0.6984, 0.797], ["O", 0.2898, 0.133, 0.9651], ["Sm", 0.3363, 0.0944, 0.7543], ["O", 0.7903, 0.6548, 0.5909], ["Si", 0.5361, 0.0319, 0.9345], ["Sm", 0.0079, 0.5607, 0.8976], ["Sm", 0.6749, 0.3097, 0.7821], ["Sm", 0.3373, 0.4165, 0.9305], ["Si", 0.2374, 0.9567, 0.669], ["O", 0.8292, 0.1583, 0.9686], ["O", 0.8552, 0.922, 0.7309], ["O", 0.6948, 0.2541, 0.6816], ["O", 0.3545, 0.6942, 0.9641], ["O", 0.0202, 0.3849, 0.7188], ["O", 0.5146, 0.5232, 0.5924], ["O", 0.8807, 0.0119, 0.782], ["O", 0.4969, 0.3395, 0.6846], ["O", 0.709, 0.5438, 0.7888], ["O", 0.9517, 0.6732, 0.8165], ["O", 0.9656, 0.4955, 0.9661], ["Si", 0.756, 0.067, 0.8601], ["O", 0.8284, 0.6407, 0.9672], ["O", 0.661, 0.14, 0.8511], ["O", 0.5851, 0.1772, 0.9179], ["O", 0.6602, 0.6783, 0.6379], ["O", 0.5191, 0.0129, 0.5927], ["O", 0.3424, 0.6804, 0.5925], ["O", 0.2312, 0.0955, 0.6795], ["O", 0.7282, 0.4584, 0.7163], ["O", 0.1608, 0.2903, 0.8993], ["O", 0.6635, 0.8115, 0.5923], ["O", 0.2155, 0.5971, 0.9177], ["Sm", 0.502, 0.9227, 0.7052], ["O", 0.8588, 0.7255, 0.6989], ["Si", 0.9898, 0.5495, 0.8262], ["O", 0.292, 0.8938, 0.7308], ["Si", 0.8471, 0.8701, 0.7], ["O", 0.3483, 0.5442, 0.7959], ["O", 0.9348, 0.2627, 0.6616], ["O", 0.6764, 0.3453, 0.9693], ["O", 0.7191, 0.8744, 0.9668], ["O", 0.964, 0.7037, 0.6266], ["Si", 0.0061, 0.1542, 0.8964], ["Si", 0.0688, 0.8588, 0.6126], ["Si", 0.6675, 0.161, 0.6043], ["O", 0.4546, 0.5548, 0.6749], ["O", 0.992, 0.0083, 0.8818], ["O", 0.5662, 0.3129, 0.8299], ["O", 0.5455, 0.888, 0.7471], ["O", 0.4612, 0.3063, 0.7747], ["O", 0.7834, 0.8211, 0.9124], ["O", 0.0504, 0.5711, 0.8564], ["Si", 0.8139, 0.4887, 0.957], ["O", 0.0095, 0.9512, 0.5951], ["O", 0.2175, 0.3108, 0.6797], ["Sm", 0.3517, 0.8193, 0.6263], ["O", 0.3777, 0.3519, 0.6367], ["Si", 0.956, 0.8733, 0.902], ["Si", 0.6341, 0.3434, 0.9073], ["Si", 0.3922, 0.3839, 0.6694], ["O", 0.6687, 0.1433, 0.6364], ["O", 0.4986, 0.7977, 0.6544], ["O", 0.6519, 0.9141, 0.877], ["O", 0.886, 0.1812, 0.8801]]}, "definitions": "The barrier for holes is the channel's valence edge less the insulator's, and that for electrons is the insulator's conduction edge less the channel's. By our own rule, the glass's valence edge passes over one filled level for every 20 anions, which in oxides usually puts it 0.2 to 0.7 eV under the highest, and with nitrogen can put it further. Its conduction edge passes over up to as many empty levels that are spread over fewer than ten atoms.", "run_times": ["r²SCAN and HSE06 on the channel's crystal in our DFT code (8 atoms): 8 s on 16 vCPUs (Intel Xeon).", "melt, quench and vibrations of the glass with PET-MAD, 6 runs (116 atoms): 2,537 to 2,732 s each on 4 vCPUs (AMD EPYC).", "r²SCAN relaxation of the glass in our DFT code, 6 runs (116 atoms): 136 to 487 s each on 16 vCPUs (AMD EPYC, Intel Xeon).", "levels of the glass in our DFT code, once with HSE06 and twice with dielectric-dependent PBE0, 6 runs (116 atoms): 236 to 790 s each on 16 vCPUs (AMD EPYC, Intel Xeon).", "melt and quench of the insulator on the channel with PET-MAD, 10 runs (296 atoms): 778 to 2,028 s each on 16 vCPUs (AMD EPYC, Intel Xeon).", "r²SCAN relaxation of the stack in our DFT code, 10 runs (392 atoms): 199 to 335 s each on 16 vCPUs (AMD EPYC, Intel Xeon)."]}